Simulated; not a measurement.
{"formula": "Eu2Sc2Sn2O", "space_group": "I4/mmm", "property": "Bader charges", "method": {"name": "r²SCAN, with Bader's analysis of the density", "program": "our DFT code", "known_error": "In our tests on over 100 crystals, our DFT code's and VASP's mean charges of an element differed by 0.01 e in the median, and by about 0.3 e at most, in perchlorates, where our DFT code's match a calculation with all the electrons."}, "notes": ["A Bader charge is not an oxidation state: in a salt it's usually smaller, and in an alloy it also counts how the atoms share the space.", "Our own script averages the atoms' charges, and gives any maximum of the density on a bond between two like atoms of a non-metal or metalloid to those atoms.", "Electrons between the atoms, as in an electride, count as an atom's unless the density has a maximum there.", "The values leave out spin–orbit coupling.", "The remaining notes are on the crystal's structure and ground state.", "r²SCAN can make the volume of a compound of divalent Eu 5% too small. It also binds trivalent Eu too weakly, by about 0.6 eV for each Eu atom beyond its usual error, in our test against measurement.", "r²SCAN can choose the wrong magnetic order in a metal."], "caution": "The crystal's structure or ground state is in some doubt; see the notes after the results.", "values": {"mean_charges_e": {"Eu": 1.27, "Sc": 1.54, "Sn": -2.06, "O": -1.51}, "mean_basin_volumes_Å3": {"Eu": 22.6, "Sc": 11.9, "Sn": 43.1, "O": 13.9}}, "structure": {"cell": {"a": 4.512, "c": 16.614}, "sites": [["Eu", "4e", 0, 0, 0.1667], ["Sc", "4c", 0, 0.5, 0], ["Sn", "4e", 0, 0, 0.3747], ["O", "2a", 0, 0, 0]], "relaxed_in": "r²SCAN", "starting_structure": "a guess, made by putting other elements into another crystal's structure, and relaxing or resizing it with learned potentials"}, "ground_state": {"method": "r²SCAN", "program": "our DFT code", "energy_above_hull_meV_per_atom": 0, "magnetic_order": "ferromagnetic", "kind_of_order_is_decided_in_this_method": false}, "notes_on_the_results": {"notes": ["The remaining notes are on the crystal's structure and ground state.", "The magnetic order is undecided, since the lowest states are too close to rank with confidence.", "r²SCAN puts europium's filled 4f states too high, which often closes a gap, and then makes its magnetic order unreliable. In that functional the crystal's electrons nearly fill whole bands, so the real one may well be a semiconductor.", "Spin–orbit coupling takes the ground state's density of states at the Fermi level from 0.16 to 0.37 per eV per atom."]}, "run_times": {"this_property": ["Our DFT code, r²SCAN single point with Bader charges (7 atoms, 512 k-points, spin-polarised): 1.9 min on 4 vCPUs (Intel Xeon)."]}}